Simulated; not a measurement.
{"formula": "MgHg2S3", "space_group": "Cmc2_1", "property": "point defect", "of": {"defect": "Fe on Mg's site"}, "method": {"name": "r²SCAN+rVV10 supercell at one k-point, searched from several starting structures in PBEsol, corrected for its size, and set against HSE06's band edges", "program": "VASP 6.6.1, with our DFT code for the band edges and the permittivity, and pydefect 0.10.1 for the correction", "known_error": "Twenty-nine levels of Ti to Cu, nearly all in tetrahedral semiconductors, were 0.2 eV from measured ones on average, but both in gaps of over 3.5 eV were 0.8 too high; formation energies were 0.5 eV off for Schottky and Frenkel pairs, nearly all in halides, and a like calculation of neutral oxygen vacancies was 0.8 eV off."}, "notes": ["Charges from +4 to −2 were calculated, in a supercell of 48 atoms whose images lie 9.8 Å apart. There, at one mean-value k-point, away from Γ, VASP relaxed 35 defect structures with PBEsol, and then, with r²SCAN+rVV10, the best at each charge that the defect held. A relaxation stops, often at its first step in the second functional, once it is predicted to gain under 4 meV more in the first or 8 meV in the second, and that gain is counted. One that runs out of steps may have up to 50 meV left. The size correction (after Kumagai and Oba) uses a static permittivity of 12.3 to 14.3 by axis.", "An electron that might trap itself beside it wasn't sought. Only the nearest neighbours are listed, so longer bonds may be left out.", "The remaining notes are on the crystal's structure and ground state.", "Without spin–orbit coupling, a narrow gap in r²SCAN+rVV10 of a compound of Sb, Te, Hg or Tl can be too wide as well as too narrow."], "caution": "Some of these results are doubtful; see the notes after them.", "values": {"host_band_gap_eV": 1.75, "stable_charges": [1, 0], "further_charges_may_be_stable": true, "transition_levels": [{"charges": "+1/0", "above_valence_band_eV": 1.26, "below_conduction_band_eV": 0.49}], "formation_energy_with_fermi_level_at_valence_band_top_eV": {"+3": -0.23, "+2": -0.33, "+1": -1.02, "0": 0.24, "-1": 2.49}, "formation_energy_with_fermi_level_in_mid_gap_eV": -0.15, "growth_for_these_energies": {"favours_the_defect": "most", "chemical_potentials_from_elements_at_0_K_eV": {"Fe": -0.74, "Mg": -2.92}, "in_equilibrium_with": ["the phases into which the crystal would decompose, in its place", "elemental Hg", "solid HgS from the Materials Project", "solid MgS from the Materials Project", "solid FeS₂ from the Materials Project"]}, "unpaired_electrons": {"+1": 5, "0": 4}, "capture_of_a_carrier": {"charge_before": 0, "captures": "hole", "zero_phonon_line_eV": 1.26, "relaxation_energy_eV": 0.26, "mean_phonon_energy_meV": 30, "huang_rhys_factor": 8.6, "classical_barrier_to_nonradiative_capture_eV": 0.96, "emission_peak_if_radiative_eV": 1.0, "emission_width_at_300_K_eV": 0.29}}, "structure": {"cell": {"a": 12.297, "b": 7.113, "c": 6.719}, "sites": [["Mg", "4a", 0, 0.1656, 0], ["Hg", "8b", 0.1652, 0.3282, 0.4989], ["S", "4a", 0, 0.1514, 0.3625], ["S", "8b", 0.1608, 0.3306, 0.8799]], "relaxed_in": "r²SCAN+rVV10", "starting_structure": "a calculated one from the Alexandria database"}, "ground_state": {"method": "r²SCAN+rVV10", "program": "our DFT code", "energy_above_hull_meV_per_atom": 53, "magnetic_order": "none"}, "notes_on_the_results": {"notes": ["Aligned by the mean electrostatic potential, HSE06's valence-band top lies 0.37 eV below r²SCAN+rVV10's, and its conduction-band bottom 0.25 eV above r²SCAN+rVV10's, whose gap is 1.13 eV with the supercell's settings. These values leave out spin–orbit coupling, which narrows the ground state's gap by 0.03 eV. Unless it is said below, a deep level stays put while those edges move, so its depth changes by that edge's shift.", "No negative state was found to be stable in the gap (though the crossing (0/−1) lies only 0.49 eV inside the conduction band).", "At a charge of 0, with four unpaired electrons and 93% of the atoms' spin on one Fe, it has 4 S at 2.31 to 2.34 Å, where Mg had 4 S at 2.44 Å. At a charge of +1, with five unpaired electrons and 83% of the atoms' spin on one Fe, it has 4 S at 2.29 Å, where Mg had 4 S at 2.44 Å.", "These energies put the crystal 53 meV per atom above its competing phases of other formulas, so it is taken as level with them, which narrows the chemical potentials' range or fixes them.", "At a charge of 0 the defect can capture a hole from the valence-band top, which frees 1.26 eV. The atoms then move, by 2.9 amu^½ Å in mass-weighted distance, and give 0.26 eV to phonons, so the emission peaks at 1.00 eV. Of that relaxation, 0.15 eV is the correction for the cell's size, mostly for the ions' polarisation beyond it. The motion and its forces are only those within the cell. By the forces that set off that motion, the phonons' mean energy is 30 meV, and so the Huang–Rhys factor is 8.6. That makes the band 0.21 eV wide at half its height in the cold, and 0.29 eV at 300 K. The two states' parabolas cross 0.96 eV up, which is the classical barrier to capture without light. Any error in HSE06's gap passes into these energies. Stiff modes rule the phonons' mean energy, so the Huang–Rhys factor is a lower bound. This isn't the light of a transition within Fe's own d or f shells, which wasn't calculated. In our tests in GaN, this method's emission peaks were 0.15 to 0.9 eV too low.", "Where Fe has a partly filled d or f shell, its levels are less sure, since r²SCAN misplaces such a shell. At a charge of +4 a state with four unpaired electrons lay lowest in PBEsol, but had some of its charge in a band. So the one that was kept, with two unpaired electrons, may be an excited state, and that charge more stable than it seems.", "With the Fermi level at the valence-band top, the formation energy is 0.27 eV at a charge of +4 and 5.29 eV at −2. By these runs those charges are never stable, and in a larger cell the defect may not keep them.", "With the Fermi level less than 1.02 eV above the valence-band top its energy is below zero, so it would form until it had pushed the Fermi level back. No growth is in equilibrium with so unstable a crystal. Its own atoms' chemical potentials are on average 0.05 eV higher than those that are used, and one element's may be many times that, which would shift the formation energies, but not the levels."]}, "run_times": {"this_property": ["Our DFT code, r²SCAN single point, 2 runs (12 atoms): 12 s (36 k-points) and 14 s (128 k-points) on 4 vCPUs (AMD EPYC).", "Our DFT code, r²SCAN single point with band energies, 2 runs (12 atoms, 36 k-points): 11 s (bands at 4 k-points) and 29 s (bands at 57 k-points) on 4 vCPUs (AMD EPYC).", "Our DFT code, HSE06 single point (12 atoms, 64 k-points): 79 s on 16 vCPUs (AMD EPYC).", "Our DFT code, r²SCAN single point with band energies (12 atoms, 64 k-points, bands at 4 k-points): 18 s on 4 vCPUs (AMD EPYC).", "Our DFT code, r²SCAN DFPT Γ-point phonons, permittivity and Born charges with their ground state (12 atoms, 96 k-points, 288-point k-mesh for the density and further k-points of its own for the field's response): 2.7 min on 16 vCPUs (AMD EPYC).", "pydefect, finite-size charge corrections, 42 runs: 2 to 3 s each on 4 vCPUs, summing to 91 s.", "Its runs, timed or not, include those on the perfect crystal, and any on an element, but not those behind its hull of competing phases."]}}